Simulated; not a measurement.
{"formula": "NiIrPt2", "space_group": "Cmmm", "property": "electric field gradients and quadrupole couplings", "method": {"name": "r²SCAN", "program": "our DFT code", "known_error": "These runs use our DFT code's usual PAW data, as the ground state did."}, "notes": ["The gradients are for atoms at rest. Vzz is the tensor's principal value of largest size. A coupling is the size of eQVzz/h, for the isotope's tabulated quadrupole moment Q (Stone, IAEA, INDC(NDS)-0833, 2021).", "Spin–orbit coupling is left out, which can move the gradients at and beside Ir and Pt. In our tests it moved some heavy elements' by next to nothing, and Bi's in Bi₂Se₃ by over half.", "We haven't compared a gradient at Pt with measurement, so the known error doesn't cover it.", "The gradients are those of the magnetic state, whose order, uneven filling of the orbitals or slight distortion can give a site a gradient or an asymmetry that the structure's symmetry forbids. Where it makes a site's atoms differ, the largest is given. An NQR line leaves out the hyperfine field of that order, which would split it.", "The remaining notes are on the crystal's structure and ground state.", "r²SCAN can give a metal moments that are too large, or that the real one lacks, and can choose the wrong order."], "caution": "Some of these results are doubtful; see the notes after them.", "structure": {"cell": {"a": 5.4, "b": 7.689, "c": 2.714}, "sites": [["Ni", "2a", 0, 0, 0], ["Ir", "2b", 0.5, 0, 0], ["Pt", "4f", 0.25, 0.25, 0.5]], "relaxed_in": "r²SCAN", "starting_structure": "a calculated one from the Alexandria database"}, "values": {"sites": {"Ni": {"Vzz_1e21_V_per_m2": -5.84, "asymmetry": 0.51, "isotope": "61Ni", "quadrupole_coupling_size_MHz": 22.9, "highest_NQR_line_MHz": 11.9}, "Ir": {"Vzz_1e21_V_per_m2": 2.61, "asymmetry": 0.77, "Vzz_axis": "along c (towards a neighbouring Ir)", "isotope": "191Ir", "quadrupole_coupling_size_MHz": 51.4, "highest_NQR_line_MHz": 28.1}, "Pt": {"Vzz_1e21_V_per_m2": -2.35, "asymmetry": 0.31}}}, "ground_state": {"method": "r²SCAN", "program": "our DFT code", "energy_above_hull_meV_per_atom": 46, "magnetic_order": "ferromagnetic"}, "notes_on_the_results": {"notes": ["At Ir, a coarser mesh of k-points changes the gradient by 5%.", "By Löwdin's projections in our DFT code, Ir's d orbitals hold 7.95 electrons, and dxy + dx²−y² − (dxz + dyz)/2 − dz² is +0.13, with z along the axis of Vzz. These counts move charge from anions to cations, so they compare only between sites with like neighbours, and to about 0.03 electron. A positive imbalance makes Vzz more positive, but uneven p orbitals, which aren't counted, often outweigh it.", "The gradient at Pt is what is left of large parts that cancel.", "The gradient at Ir is less sure than the known error says.", "The gradient at Ni is less sure than the known error says. In our repeats of gradients over 0.3 × 10²¹ V/m² that passed our other checks, our DFT code's and VASP's sizes differed by over a quarter at 17 of 48 sites of Ni, against 4% of the sites of most other elements.", "At Ni and Pt, a coarser mesh of k-points may change the gradient by up to a quarter, or by 0.04 × 10²¹ V/m² where it is small."]}, "run_times": {"this_property": ["Our DFT code, r²SCAN single point with electric field gradients (4 atoms, 17,400 k-points, spin-polarised): 79 s on 16 vCPUs (Intel Xeon).", "Our DFT code, r²SCAN single point with electric field gradients on a coarser k-mesh as a check (4 atoms, 6,750 k-points, spin-polarised): 80 s on 16 vCPUs (Intel Xeon).", "Our DFT code, r²SCAN single point (4 atoms, 3,672 k-points, spin-polarised): 2.1 min on 16 vCPUs (Intel Xeon).", "Together these used 76 vCPU-minutes."]}}